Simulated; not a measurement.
{"formula": "PdPt3Ga", "space_group": "Cmcm", "property": "orbital make-up of the electronic states", "method": {"name": "r²SCAN, with Löwdin's projections of the states", "program": "our DFT code", "known_error": "In our tests on 61 crystals, our DFT code and VASP agreed within 0.05 eV on a centre and 1 point on a share nine times in ten, but another choice of orbitals often changes a share by 10 to 60% of itself, and typically moves a centre by 0.1 eV, or by 0.3 for an early metal's d and 0.7 for a metal's p."}, "notes": ["Our DFT code projects the states on free atoms' orbitals, made orthogonal by Löwdin's method, and our own script averages over energy, so counts and shares are approximate.", "A shell's centre is the mean energy of the middle 80% of its filled states, over all its element's atoms, and its marks are the means around their 10% and 90% points. Its count includes its share of the bonds, so a formally empty shell has one too.", "Energies are from the Fermi level, and states are counted down to −12 eV, or −17 for Ga 4s and Ga 4p. A shell may have gaps between its marks, so its centre is a mean and needn't be a level. Weight in a distant band can pull a mark far out, and the centre too.", "Densities of states are of both spins, and are converged to about 5%, except beside narrow peaks and in dips. Those at the Fermi level are averaged over about 0.1 eV, so beside a steep edge they take in its tail.", "The rest of the states lies in shells that aren't named, such as most elements' outer s, or in no orbital, as between the atoms. Most metals' empty p shells aren't projected on, so their neighbours' counts and shares take in part of that weight.", "These states are calculated without spin–orbit coupling, which would split Pt 5d."], "structure": {"cell": {"a": 4.012, "b": 19.141, "c": 3.888}, "sites": [["Pd", "4c", 0, 0.1516, 0.25], ["Pt", "4c", 0, 0.5545, 0.25], ["Pt", "4c", 0, 0.7477, 0.25], ["Pt", "4c", 0, 0.9492, 0.25], ["Ga", "4c", 0, 0.3512, 0.25]], "relaxed_in": "r²SCAN", "starting_structure": "a calculated one from the Alexandria database"}, "values": {"filled_shells": {"Pd 4d": {"electrons_per_atom": 9.2, "centre_eV": -3.07, "lower_mark_eV": -5.5, "upper_mark_eV": -0.8}, "Pt 5d": {"electrons_per_atom": 9.0, "centre_eV": -3.29, "lower_mark_eV": -5.8, "upper_mark_eV": -0.8}, "Ga 4s": {"electrons_per_atom": 1.2, "centre_eV": -7.45, "lower_mark_eV": -9.4, "upper_mark_eV": -1.9}, "Ga 4p": {"electrons_per_atom": 2.1, "centre_eV": -4.62, "lower_mark_eV": -7.2, "upper_mark_eV": -1.5}}, "states_at_the_fermi_level_per_eV_per_atom": 0.71, "mean_states_per_eV_per_atom_in_ranges_from_the_fermi_level": {"−1.5 to 0 eV": 1.04, "−0.3 to 0 eV": 0.93, "0 to 0.3 eV": 0.56, "0 to 1.5 eV": 0.38}, "shares_at_the_fermi_level_percent": {"Pt 5d": 66, "Pd 4d": 23, "Ga 4p": 5, "Ga 4s": 1, "the rest": 5}, "states_at_the_fermi_level_per_eV_per_atom_of_its_element": {"Pd 4d": 0.81, "Pt 5d": 0.78, "Ga 4s": 0.052, "Ga 4p": 0.17}}, "ground_state": {"method": "r²SCAN", "program": "our DFT code", "energy_above_hull_meV_per_atom": 38, "magnetic_order": "none"}, "notes_on_the_results": {"notes": ["Within 1.5 eV of the Fermi level the density of states, per eV and atom and averaged over about 0.1 eV, is highest (1.40) at the lower end of that range. Within 1.5 eV of the Fermi level it is lowest (0.28) at +1.40 eV."]}, "run_times": {"this_property": ["Our DFT code, r²SCAN single point with density of states (10 atoms, 9×9×9 k-mesh, 17×17×17 k-mesh for the density of states): 86 s on 16 vCPUs (Intel Xeon)."]}}